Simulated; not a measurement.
{"reaction": "CrO2Cl2 → CrO2Cl + Cl", "what": "Loss of Cl from dichlorodioxochromium as a radical, in the gas", "about": "Each species is calculated as one uncharged molecule in vacuum, in its lowest form found, whatever its form in a real solid, liquid or vapour. Molecules are chosen to fill series, and some have never been made.", "series": ["Loss of Cl from MO2Cl2 as a radical, in the gas", "Loss of X from CrO2X2 as a radical, in the gas"], "method": {"program": "The DFT code, in Gaussian basis sets, with all electrons and scalar relativity (X2C).", "structures": "Shapes, conformers and spins were searched with the learned potential OrbMol-v2. The lowest few of each spin were then relaxed in PBE0-D3(BJ), which also gave the harmonic vibrations. That used x2c-TZVPPall on C and H, and the energies' basis on other atoms.", "energies": "Single points on those structures, each with a search for lower electronic states, in x2c-TZVPPall (quadruple zeta from K on) with added diffuse functions, and with no counterpoise correction. Open shells are unrestricted, and so is a singlet where that lowers it. Each species has the spin that is lowest in ωB97M-V, which is the main method. ωB97M(2) is a double hybrid. Its second-order term can fail badly for a partly filled d shell, above all in the first row.", "CCSD(T)": "On restricted Hartree–Fock orbitals, in x2c-TZVPPall, plus MP2's change on going to x2c-QZVPPall with added diffuse functions. Hf to Hg instead have cc-pwCVTZ-PP and cc-pwCVQZ-PP, with core potentials. The valence is correlated, with any shells just under it, and the rest is frozen. It isn't extrapolated to a complete basis.", "thermal_terms": "An ideal gas at 1 bar, of rigid rotors with PBE0-D3(BJ)'s unscaled harmonic vibrations. The entropy of modes under about 100 cm⁻¹ is damped by Grimme's formula. Only one conformer counts, so entropies and free energies of floppy molecules are rough. All the methods share these terms, and the spin–orbit shift.", "charges_and_bond_orders": "Intrinsic charges and spin populations come from the DFT code's own form of intrinsic atomic orbitals, and bond orders are Wiberg–Mayer indices in similar orbitals.", "spin_orbit_coupling": "Only degenerate radicals' first-order lowering is counted, from their PBE0 orbitals, or for a free atom from the DFT code's built-in PBE atom."}, "check_against_measurements": "On 30 measured transition metals' bond enthalpies (nearly all to F, Cl or methyl, and none of them to Zr or Hf), ωB97M-V is off by a mean of 18 kJ/mol (4.8%), and passes the marks that were set beforehand. Its changes between like molecules are 23% off, and 47 of the 49 clear ones have the right sign. The other methods' mean errors are PBE0-D3(BJ) 3.7%, r²SCAN-D4 6.2%, ωB97M(2) 5.3%, CCSD(T) 3.8% on 25. CCSD(T)'s leaves out 1 case with a free Cu atom or opposed spins, withheld by a rule made after this check showed that such values can be far off.", "check_of_the_search": "Of 139 random reactions that were searched again, with 2.5 times the effort and other random starts, 0 of 263 species and 2 of 32 saddles came out over 4 kJ/mol lower. The largest fall in a barrier was 41 kJ/mol (13%). The reaction enthalpies moved by a mean of 0.1 kJ/mol (0.04%). That leaves out 1 whose repeat hadn't ended.", "doubts": ["Some of these results are doubtful; see the notes after them."], "products_less_reactants": {"enthalpy_at_298_K_kJ_per_mol": {"ωB97M-V": 266.9, "PBE0-D3(BJ)": 284.1, "r²SCAN-D4": 332.7, "ωB97M(2)": 347.8, "CCSD(T)": 291.3}, "agreement": "The 5 values agree on its sign. They span 81 kJ/mol, or 30% of ωB97M-V's.", "its_parts_kJ_per_mol": {"ωB97M-V electronic energy": 274.7, "spin–orbit shift": -3.7, "PBE0-D3(BJ) zero-point energy": -8.1, "heating to 298 K": 4.0}, "PBE0-D3(BJ)_entropy_at_298_K_J_per_mol_K": 149, "ωB97M-V_Gibbs_energy_at_1_bar_kJ_per_mol": {"298 K": 222, "500 K": 193, "700 K": 164}, "D3(BJ)_dispersion's_part_of_PBE0's_value_kJ_per_mol": 6.9}, "the_broken_bond_in_PBE0-D3(BJ)": {"ligand": "Cl", "distances_Å": {"Cr–Cl": 2.103}, "bond_order": 0.87, "relaxed_force_constant_N_per_m": 286, "ligand's_intrinsic_charge_e": -0.28, "ligand's_Bader_charge_e": -0.41, "electronic_energy_to_part_the_unrelaxed_fragments_kJ_per_mol": 312, "their_relaxation_afterwards_kJ_per_mol": {"the rest": -20, "the ligand": 0}}, "ceilings_on_the_rate": {"method": "A rough ceiling, as no path was searched: the equilibrium constant, times the rate at which the two products would rejoin if every collision of hard spheres 5 Å across did so, and at most kT/h. A barrier to rejoining, a change of spin or the need to line up makes the real rate lower, perhaps by powers of ten. It's the forward rate alone, in the high-pressure limit, so a small molecule at a reactor's pressure can be far slower, and a surface far faster. The rates aren't checked against measurements, and an error of 10 kJ/mol changes one 8-fold at 300 °C. The methods share their entropies, whose error can be tenfold too, and isn't in the spread.", "200 °C": {"log10_of_the_rate_per_s": {"ωB97M-V": -11.9, "PBE0-D3(BJ)": -13.8, "r²SCAN-D4": -19.1, "ωB97M(2)": -20.8, "CCSD(T)": -14.6}, "spread_across_methods_in_powers_of_ten": 8.9, "in_ωB97M-V": {"set_by": "the products' parting", "ΔH_kJ_per_mol": 267, "log10_of_the_prefactor_of_exp(−ΔH/RT)_per_s": 17.6}}, "300 °C": {"log10_of_the_rate_per_s": {"ωB97M-V": -6.8, "PBE0-D3(BJ)": -8.4, "r²SCAN-D4": -12.8, "ωB97M(2)": -14.2, "CCSD(T)": -9.0}, "spread_across_methods_in_powers_of_ten": 7.4, "in_ωB97M-V": {"set_by": "the products' parting", "ΔH_kJ_per_mol": 267, "log10_of_the_prefactor_of_exp(−ΔH/RT)_per_s": 17.6}}, "400 °C": {"log10_of_the_rate_per_s": {"ωB97M-V": -3.2, "PBE0-D3(BJ)": -4.6, "r²SCAN-D4": -8.3, "ωB97M(2)": -9.5, "CCSD(T)": -5.1}, "spread_across_methods_in_powers_of_ten": 6.3, "in_ωB97M-V": {"set_by": "the products' parting", "ΔH_kJ_per_mol": 267, "log10_of_the_prefactor_of_exp(−ΔH/RT)_per_s": 17.5}}}, "species": [{"species": "CrO2Cl2", "name": "dichlorodioxochromium", "formula": "Cl2CrO2", "spin": "singlet", "starts_relaxed": {"by the learned potential": 16, "by DFT, until clearly higher": 3}, "in_PBE0-D3(BJ)": {"bonds_to_the_centre": [{"ligand": "O", "count": 2, "distances_Å": {"Cr–O": 1.536}, "bond_order": 1.91, "relaxed_force_constant_N_per_m": 905, "ligand's_intrinsic_charge_e": -0.37}, {"ligand": "Cl", "count": 2, "distances_Å": {"Cr–Cl": 2.102}, "bond_order": 0.87, "relaxed_force_constant_N_per_m": 286, "ligand's_intrinsic_charge_e": -0.28}], "angles_degrees": {"Cl–Cr–Cl": [111], "Cl–Cr–O": [109], "O–Cr–O": [109]}, "centre's_charge_e": {"intrinsic": 1.3, "Bader": 2.01}, "dipole_moment_D": 0.69, "highest_filled_level_eV": -9.8, "orbital_gap_eV": 4.83, "zero_point_energy_kJ_per_mol": 27.3, "entropy_at_298_K_J_per_mol_K": 326, "strongest_harmonic_infrared_bands_[cm⁻¹,km/mol]": [[380, 7], [502, 15], [525, 136], [1132, 271]], "atoms_Å": "Cr 0.000 0.000 0.000; O -0.193 -1.102 -1.053; O -1.359 0.654 0.291; Cl 0.749 -0.856 1.768; Cl 1.319 1.454 -0.753"}}, {"species": "CrO2Cl", "name": "chlorodioxochromium", "formula": "ClCrO2", "spin": "doublet", "⟨S²⟩_in_ωB97M-V": 0.792, "starts_relaxed": {"by the learned potential": 16, "by DFT, until clearly higher": 5}, "in_PBE0-D3(BJ)": {"bonds_to_the_centre": [{"ligand": "O", "count": 2, "distances_Å": {"Cr–O": 1.556}, "bond_order": 1.88, "relaxed_force_constant_N_per_m": 794, "ligand's_intrinsic_charge_e": -0.48}, {"ligand": "Cl", "count": 1, "distances_Å": {"Cr–Cl": 2.119}, "bond_order": 0.82, "relaxed_force_constant_N_per_m": 273, "ligand's_intrinsic_charge_e": -0.41}], "angles_degrees": {"Cl–Cr–O": [121], "O–Cr–O": [115]}, "centre's_charge_e": {"intrinsic": 1.36, "Bader": 1.91}, "centre's_intrinsic_spin_population": 1.31, "dipole_moment_D": 1.17, "highest_filled_level_eV": -9.13, "orbital_gap_eV": 4.2, "zero_point_energy_kJ_per_mol": 19.2, "entropy_at_298_K_J_per_mol_K": 310, "strongest_harmonic_infrared_bands_[cm⁻¹,km/mol]": [[185, 2], [333, 6], [504, 49], [1069, 318]], "atoms_Å": "Cr 0.000 0.000 0.000; O -0.599 -1.366 -0.442; O -0.709 1.259 -0.576; Cl 1.277 0.139 1.685"}}, {"species": "Cl", "name": "chlorine atom", "formula": "Cl", "smiles": "[Cl]", "spin": "doublet", "⟨S²⟩_in_ωB97M-V": 0.752}], "notes_on_the_results": {"doubts": ["The DFT code warned of CrO2Cl2 in CCSD(T) (failed full ci check), so that method's value is less sure.", "CCSD(T) is unsure for CrO2Cl, whose T1 diagnostic is 0.045."]}, "run_times": ["search over shapes, conformers and spins, with the learned potential OrbMol-v2, 2 runs (4 to 5 atoms): 21 to 28 s each on 4 vCPUs (AMD EPYC).", "PBE0-D3(BJ) relaxations and vibrations, in the DFT code, 3 runs (1 to 5 atoms): 5 to 487 s each on 4 vCPUs (AMD EPYC, Intel Xeon).", "single points in four functionals, with PBE0's charges and bond orders, in the DFT code, 3 runs (1 to 5 atoms): 7 to 75 s each on 4 vCPUs (AMD EPYC, Intel Xeon).", "CCSD(T) in a triple-zeta basis, and MP2 in a quadruple-zeta one, in the DFT code, 2 runs (4 to 5 atoms): 102 to 268 s each on 8 vCPUs (AMD EPYC).", "CCSD(T) in a triple-zeta basis, and MP2 in a quadruple-zeta one, in the DFT code (1 atoms): 4 s on 4 vCPUs (AMD EPYC).", "PBE0-D3(BJ) single points of the two unrelaxed fragments, in the DFT code (4 atoms): 10 s on 4 vCPUs (AMD EPYC)."]}